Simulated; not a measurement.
{"fragment": "Ni(CH3CH(CH3)NC(CH3)NC(CH3)CH3)(iPr-amd)", "formula": "NiC16H33N4", "abbreviations": {"iPr-amd": "N,N'-diisopropylacetamidinate, C8H17N2"}, "face": "NiAl(100)", "about": "Part of a network of reactions for the thermal atomic layer deposition of NiAl on itself. The slab was cut from the crystal at rev-vdW-DF2's lattice (a = 2.881 Å), and is 8.6 Å thick, with its lowest 57% of atoms held and Al outermost. In rev-vdW-DF2 its surface energy is 26% above that of the lowest face that was tried, (110), at chemical potentials midway between those of the film's equilibria with its two neighbouring solids. In rev-vdW-DF2's tests of this slab with Cl, CO and an adatom, a finer k-mesh than the energies' moved an energy of adsorption by up to 0.02 eV (1.4%), a wider cell (where the site was the same) by 0.007 eV (0.4%), and more held layers by 0.03 eV (1.9%), where the percentages are of those energies' mean size.", "method": "Plane-wave PAW DFT. rev-vdW-DF2 made the structures and vibrations, from starts that learned potentials proposed, and r²SCAN+rVV10, optB88-vdW and RPBE are single points on those structures. optB88-vdW is close kin to rev-vdW-DF2, so their agreement shows little, and RPBE has no dispersion, so it binds large fragments too weakly. A star marks what is adsorbed. Each fragment is alone in its cell on a clean face, where a film that grows is crowded and rough. Energies are electronic, with no zero-point energy unless they say so. The slab is Al72Ni54, with its lowest 72 atoms held, in a cell of 1.49 nm² by 27.5 Å, with a dipole correction. Its k-mesh is 2×2 shifted for structures and 3×3 shifted for energies, which are extrapolated from a Gaussian smearing of 0.2 eV. Each energy had a search for lower electronic states. rev-vdW-DF2's also tested for a magnet, and the other methods have spin only where it found one. Free molecules and solids were relaxed in rev-vdW-DF2 too, in cells and meshes of their own, and each method has one cutoff for them and the slab. Atoms count as bonded within 1.22 times the sum of their covalent radii plus 0.1 Å, and hollows of different stacking aren't told apart. Wavenumbers are with the slab held still, so by the reduced mass the stretch of a bond to one of its atoms is too low, by up to about half where that atom is much the lighter.", "search": "The learned potential PET-MAD relaxed 112 starts, which were made by docking it at random sites. It then tried 96 changes to the lowest. Another learned potential relaxed 144 more starts. DFT relaxed 2 of the proposed structures.", "known_errors": ["Against 9 binding energies of H, O and small molecules on Ru, Rh and Ir, derived from measurements, the mean absolute error was 0.33 eV (29% of the mean size) in rev-vdW-DF2, 0.49 (43%) in r²SCAN+rVV10, 0.33 (29%) in optB88-vdW and 0.29 (25%) in RPBE. In rev-vdW-DF2, all of them were too strong. RPBE's error is mostly that of NH₃ and two alkanes, which it binds too weakly or not at all. In rev-vdW-DF2, 7 differences between them of over 0.2 eV (0.61 on average) were 25% off, and 100% had the right sign. So rev-vdW-DF2 missed our pass mark (0.2 eV and 25%, with differences under 50% off and 85% right in sign). Trends between faces are barely tested. No measured case had a halogen, a precursor or a large ligand, or was on Mo or a compound.", "In all 26 whole reactions that were checked against tabulated enthalpies (of metal halides, carbonyls and RuO₄), all four methods put the way from the gaseous precursor to the film too far uphill, by a mean 1.6 to 1.9 eV a molecule (47% to 57% of the mean size). Their spread doesn't show this error, and how it's shared among the steps is unknown.", "A random 75 early fragments were searched again, about three times as hard and from another seed. In rev-vdW-DF2 that found a state over 0.1 eV lower (3% of a mean formation energy) in 6 of them, by at most 0.8 eV. The larger ones among them had had about 50 to 65 starts on PET-MAD, where later ones have 112."], "first_starts_that_became_something_else_on_PET-MAD": {"Ni(CH3CH(CH3)NC(CH3)NC(CH3)CH3)* + iPr-amd*": 15, "Ni(iPr-amd)* + CH3CH(CH3)NC(CH3)NC(CH3)CH3*": 7, "Ni(iPr-amd)* + CH3CH(CH3)NC(CH3)NC(CH2)CH3* + H*": 1, "Ni(CH3CH(CH3)NCCH3)* + iPr-amd* + CH3C(CH3)N*": 1, "others": 1}, "formation_energy_eV": {"reaction": "Ni(solid) + 16 CH4(g) + 4 NH3(g) → Ni(CH3CH(CH3)NC(CH3)NC(CH3)CH3)(iPr-amd)* + 21.5 H2(g)", "rev-vdW-DF2": 9.68, "r²SCAN+rVV10": 11.43, "optB88-vdW": 9.14, "RPBE": 16.79, "range": "7.65 eV, 65% of their mean size (2.29 eV without RPBE)", "signs": "agree"}, "in_rev-vdW-DF2": {"bonded": "Ni to 4 Al; C to 1 Al; N to 1 Al (×4)", "bonds_to_the_slab_Å": {"Ni1–Al(s)": [2.41, 2.44, 2.73, 2.75], "C6–Al(s)": [2.09], "N11–Al(s)": [1.91], "N17–Al(s)": [1.97], "N33–Al(s)": [2.01], "N44–Al(s)": [1.99]}, "own_bonds_Å": {"C2–C6": 1.53, "C6–C7": 1.53, "C6–N11": 1.51, "Ni1–C12": 2.12, "N11–C12": 1.4, "C12–C13": 1.51, "Ni1–N17": 1.98, "C12–N17": 1.4, "N17–C18": 1.5, "C18–C20": 1.53, "C18–C24": 1.53, "C28–C32": 1.51, "C32–N33": 1.32, "N33–C34": 1.5, "C34–C36": 1.53, "C34–C40": 1.53, "Ni1–N44": 2.09, "C32–N44": 1.41, "N44–C45": 1.52, "C45–C47": 1.53, "C45–C51": 1.52}, "bader_charge_e": -3.43, "bader_charges_e": {"Ni1": -0.31, "C2": 0.0, "C6": -0.24, "C7": 0.0, "N11": -1.33, "C12": 0.67, "C13": 0.03, "N17": -1.29, "C18": 0.31, "C20": 0.01, "C24": 0.01, "C28": 0.02, "C32": 0.94, "N33": -1.34, "C34": 0.29, "C36": 0.02, "C40": 0.01, "N44": -1.27, "C45": 0.29, "C47": 0.01, "C51": 0.01}, "work_function_eV": {"clean": 4.24, "with_it": 3.06}, "largest_move_of_a_slab_atom_Å": 0.17, "poses_and_their_eV_above_it_on_the_structures_mesh": [["Ni to 4 Al; C to 1 Al; N to 1 Al (×4)", 0.0], ["Ni to 4 Al; C to 1 Al (×2); N to 1 Al (×3); N to 2 Al", 0.07]], "structure_Å": "Ni1 0.00 0.00 1.63; C2 -4.78 1.03 2.85; H3 -4.51 0.86 3.91; H4 -5.77 1.53 2.85; H5 -4.91 0.04 2.38; C6 -3.75 1.88 2.10; C7 -3.54 3.19 2.86; H8 -4.44 3.83 2.76; H9 -2.69 3.78 2.46; H10 -3.37 3.05 3.94; N11 -2.47 1.14 1.81; C12 -1.34 1.31 2.62; C13 -1.50 1.27 4.13; H14 -0.72 0.66 4.60; H15 -2.47 0.82 4.38; H16 -1.46 2.27 4.59; N17 -0.22 1.92 2.04; C18 0.85 2.60 2.84; H19 1.59 2.87 2.05; C20 0.36 3.92 3.44; H21 1.24 4.51 3.76; H22 -0.27 3.78 4.33; H23 -0.19 4.51 2.70; C24 1.65 1.75 3.82; H25 1.96 0.81 3.33; H26 2.57 2.30 4.09; H27 1.11 1.52 4.75; C28 1.23 -1.95 4.10; H29 1.51 -2.76 4.79; H30 2.02 -1.19 4.15; H31 0.30 -1.48 4.44; C32 1.06 -2.43 2.68; N33 1.93 -3.23 2.08; C34 3.11 -3.78 2.80; H35 3.72 -4.21 1.98; C36 2.71 -4.97 3.67; H37 3.62 -5.48 4.02; H38 2.13 -5.69 3.09; H39 2.12 -4.68 4.56; C40 4.05 -2.79 3.50; H41 4.13 -1.85 2.93; H42 5.05 -3.24 3.53; H43 3.75 -2.56 4.53; N44 -0.13 -2.04 2.03; C45 -1.33 -2.72 2.68; H46 -1.98 -2.97 1.79; C47 -1.01 -4.05 3.35; H48 -1.95 -4.60 3.51; H49 -0.37 -4.69 2.71; H50 -0.53 -3.93 4.33; C51 -2.23 -1.85 3.54; H52 -2.52 -0.94 3.01; H53 -3.15 -2.42 3.76; H54 -1.77 -1.59 4.50; Al(s) -0.25 2.24 0.10; Al(s) 1.86 0.18 0.06; Al(s) -2.28 0.27 0.13; Al(s) -0.21 -1.82 0.06; Al(s) -4.29 2.29 0.13; Al(s) 1.82 -3.75 0.14"}, "run_times": ["a search for a fragment's poses with the learned potential PET-MAD (180 atoms): 1,926 s on 16 vCPUs (AMD EPYC).", "relaxations with a learned potential, and not DFT (180 atoms): 31 s on one shared H100.", "rev-vdW-DF2 relaxation of a slab, 3 runs (126 to 180 atoms): 69 to 533 s each on 16 vCPUs (AMD EPYC, Intel Xeon).", "rev-vdW-DF2 single point on a slab, with a search for lower electronic states, 4 runs (126 to 180 atoms): 41 to 796 s each on 16 vCPUs (AMD EPYC).", "r²SCAN+rVV10 single point on a slab, with a search for lower electronic states, 2 runs (126 to 180 atoms): 311 to 488 s each on 16 vCPUs (Intel Xeon).", "optB88-vdW single point on a slab, with a search for lower electronic states, 2 runs (126 to 180 atoms): 127 to 259 s each on 16 vCPUs (AMD EPYC, Intel Xeon).", "RPBE single point on a slab, with a search for lower electronic states, 2 runs (126 to 180 atoms): 141 to 196 s each on 16 vCPUs (Intel Xeon).", "rev-vdW-DF2 force constants of an adsorbate by finite differences in the DFT code, 9 runs (180 atoms): 850 to 4,063 s each on 16 vCPUs (AMD EPYC, Intel Xeon)."]}